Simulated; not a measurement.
{"formula": "WFe3Ir4", "space_group": "C2/m", "property": "electric field gradients and quadrupole couplings", "method": {"name": "r²SCAN", "program": "dft", "known_error": "These runs use the DFT code's usual PAW data, as the ground state did."}, "notes": ["The gradients are for atoms at rest. Vzz is the tensor's principal value of largest size. A coupling is the size of eQVzz/h, for the isotope's tabulated quadrupole moment Q (Stone, IAEA, INDC(NDS)-0833, 2021). A site's number counts its element's sites in the structure's order.", "Spin–orbit coupling is left out, which can move the gradients at and beside W and Ir. In our tests it moved some heavy elements' by next to nothing, and Bi's in Bi₂Se₃ by over half.", "We haven't compared a gradient at W with measurement, so the known error doesn't cover it.", "The gradients are those of the magnetic state, whose order, uneven filling of the orbitals or slight distortion can give a site a gradient or an asymmetry that the structure's symmetry forbids. Where it makes a site's atoms differ, the largest is given. An NQR line leaves out the hyperfine field of that order, which would split it.", "The remaining notes are on the crystal's structure and ground state.", "r²SCAN puts the magnetic metals Cr, Fe and Co too low in energy beside many of their compounds, so one that has been made can seem unstable, most of all where that element is among its competing phases.", "r²SCAN can give a metal moments that are too large, or that the real one lacks, and can choose the wrong order."], "caution": "Some of these results are doubtful; see the notes after them.", "values": {"sites": {"W": {"Vzz_1e21_V_per_m2": -2.32, "asymmetry": 0.47}, "Fe1": {"Vzz_1e21_V_per_m2": 1.04, "asymmetry": 0.08}, "Fe2": {"Vzz_1e21_V_per_m2": -0.57, "asymmetry": 0.83}, "Ir1": {"Vzz_1e21_V_per_m2": 9.14, "asymmetry": 0.01, "Vzz_axis": "at 39° to its shortest bond (to Fe)", "isotope": "191Ir", "quadrupole_coupling_size_MHz": 180, "highest_NQR_line_MHz": 90.2}, "Ir2": {"Vzz_1e21_V_per_m2": 10.9, "asymmetry": 0.13, "Vzz_axis": "at 54° to its shortest bond (to Fe)", "isotope": "191Ir", "quadrupole_coupling_size_MHz": 214, "highest_NQR_line_MHz": 108}}}, "structure": {"cell": {"a": 8.201, "b": 3.908, "c": 7.789, "beta": 118.42}, "sites": [["W", "2a", 0, 0, 0], ["Fe", "2c", 0, 0, 0.5], ["Fe", "4i", 0.4983, 0, 0.7494], ["Ir", "4i", 0.2486, 0, 0.8735], ["Ir", "4i", 0.2541, 0, 0.3769]], "relaxed_in": "r²SCAN", "starting_structure": "a calculated one from the Alexandria database"}, "ground_state": {"method": "r²SCAN", "program": "dft", "energy_above_hull_meV_per_atom": 88, "magnetic_order": "ferrimagnetic"}, "notes_on_the_results": {"notes": ["By Löwdin's projections in the DFT code, Ir1's d orbitals hold 8.00 electrons, and dxy + dx²−y² − (dxz + dyz)/2 − dz² is −0.05, with z along the axis of Vzz; Ir2's d orbitals hold 8.05 electrons, and dxy + dx²−y² − (dxz + dyz)/2 − dz² is −0.07, with z along the axis of Vzz. These counts move charge from anions to cations, so they compare only between sites with like neighbours, and to about 0.03 electron. A positive imbalance makes Vzz more positive, but uneven p orbitals, which aren't counted, often outweigh it.", "The gradient at Ir1 and Ir2 is less sure than the known error says.", "At W, Fe1 and Fe2, a coarser mesh of k-points may change the gradient by up to a quarter, or by 0.04 × 10²¹ V/m² where it is small.", "Where the asymmetry is near 1, Vzz's sign and axis say little."]}, "run_times": {"this_property": ["r²SCAN single point with electric field gradients (8 atoms, 3,600 k-points, spin-polarised): 95 s on 16 vCPUs (Intel Xeon).", "r²SCAN single point with electric field gradients on a coarser k-mesh as a check (8 atoms, 1,792 k-points, spin-polarised): 1.9 min on 16 vCPUs (Intel Xeon).", "r²SCAN single point (8 atoms, 980 k-points, spin-polarised): 1.7 min on 16 vCPUs (Intel Xeon).", "Together these used 83 vCPU-minutes."]}}